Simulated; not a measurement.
{"formula": "Bi2RhS4Cl", "space_group": "C2/m", "property": "spin–orbit splittings at the band edges", "method": {"name": "r²SCAN with spin–orbit coupling", "program": "dft", "known_error": "In our tests on 11 semiconductors with no atom heavier than tellurium, r²SCAN's split-off energies were typically 5% under the measured ones (in Carrier and Wei, arXiv:cond-mat/0403409), while its gaps are usually too narrow, and its spin splittings have had only one test against measurement (Sakano et al., arXiv:1205.3005)."}, "notes": ["The bands, and so the gap, were made self-consistent with spin–orbit coupling, with no atom moved.", "The crystal has an inversion, which with time reversal keeps every level twofold, so no band's spins are split.", "Coordinates of k are in the reciprocal axes of the conventional cell."], "caution": "Some of these results are doubtful; see the notes after them.", "structure": {"cell": {"a": 11.583, "b": 3.766, "c": 8.978, "beta": 115.24}, "sites": [["Bi", "4i", 0.1945, 0, 0.7407], ["Rh", "2a", 0, 0, 0], ["S", "4i", 0.1542, 0, 0.2841], ["S", "4i", 0.3871, 0, 0.0436], ["Cl", "2d", 0, 0.5, 0.5]], "relaxed_in": "r²SCAN+rVV10", "starting_structure": "a calculated one, made by putting other elements into a structure from the Materials Project or the Crystallography Open Database and relaxing it with the learned potential PET-OMat"}, "values": {"r²SCAN_gap_without_the_coupling_eV": 0.67, "r²SCAN_gap_with_the_coupling_eV": 0.61, "valence_top_at": "zone-boundary point k = (1, 0, −0.5)", "conduction_bottom_at": "Γ", "valence_spin_splitting_meV": 0, "valence_spin_splitting_coefficient_α_eV_Å": 0, "conduction_spin_splitting_meV": 0, "conduction_spin_splitting_coefficient_α_eV_Å": 0}, "ground_state": {"method": "r²SCAN+rVV10", "program": "dft", "energy_above_hull_meV_per_atom": 36, "magnetic_order": "none"}, "notes_on_the_results": {"notes": ["In so narrow a gap the coupling may have inverted the bands, which this calculation doesn't check.", "Without the coupling, neither edge is a threefold level that lies clear of the other bands, so no split-off energy is given.", "The remaining notes are on the crystal's structure and ground state.", "In our tests on compounds of Rh, Ir, Pd, Pt or Au with oxygen or a halogen, so narrow a gap in r²SCAN+rVV10 was typically 45 to 65% narrower than HSE06's, which may itself be too wide."]}, "run_times": {"this_property": ["r²SCAN single point, 2 runs (8 atoms): 9 s (240 k-points) and 15 s (54 k-points) on 4 vCPUs (Intel Xeon).", "r²SCAN single point with band energies (8 atoms, 135 k-points, bands at 233 k-points): 10 s on 16 vCPUs (Intel Xeon).", "r²SCAN single point with band energies (8 atoms, 135 k-points, bands at 20 k-points): 25 s on 4 vCPUs (Intel Xeon).", "r²SCAN+SOC single point with band energies (8 atoms, 108 k-points, with a search for the band edges over many further k-points): 11 s on 16 vCPUs (Intel Xeon).", "Together these used 8.9 vCPU-minutes."]}}